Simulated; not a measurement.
{"formula": "ThMn12", "space_group": "I-4m2", "property": "magnetic ground state among collinear orders", "method": {"name": "r²SCAN", "program": "dft", "known_error": "On metals of V to Ni other than oxides and halides in our tests, it told rightly whether a magnet has a net moment or is an antiferromagnet in 82 of 96, made strong magnets' net moments 14% too large on average, and gave moments to 13 of 22 that have no magnetic order. Its competing phases and elements may have used one too. Put on one zero, their energies agreed within 0.13 meV per atom in nine of ten, but about one magnetic run in fifty ended in another state."}, "notes": ["The moments are spins alone, and a site's is that within a sphere whose radius is about 0.4 of its atom's shortest bond.", "A label such as Mn1 counts that element's sites, in the structure's order.", "The values with spin–orbit coupling rest on a further run, with no atom moved and the spins started along c. All the others leave it out.", "r²SCAN can give a metal moments that are too large, or that the real one lacks, and can choose the wrong order.", "r²SCAN's large moments on Mn made several metals' volumes over 5% too large in our tests."], "caution": "Some of these results are doubtful; see the notes after them.", "values": {"magnetic_order": "antiferromagnetic", "kind_of_order_is_decided_in_this_method": false, "net_moment_μB_per_formula_unit": 0.0, "site_moments_μB": {"Mn1": [3.44, -3.44], "Mn3": [3.8, -3.8], "Mn2": [3.66, -3.66]}, "with_spin_orbit": {"sizes_of_spin_moments_μB": {"Mn": {"from": 3.44, "to": 3.79}}}, "without_it_on_the_same_k_points": {"sizes_of_spin_moments_μB": {"Mn": {"from": 3.44, "to": 3.8}}}, "list_of_orders": [{"order": "spins opposed in none of the Mn1–Mn1 pairs at 2.55 Å, all of the Mn3–Mn3 pairs at 2.59 Å, all of the Mn1–Mn2 pairs at 2.59 Å, half of the Mn2–Mn3 pairs at 2.81 Å and none of the Mn2–Mn2 pairs at 2.83 Å", "energy_meV_per_magnetic_atom": -37}, {"order": "spins opposed in all of the Mn1–Mn1 pairs at 2.55 Å, none of the Mn3–Mn3 pairs at 2.59 Å, half of the Mn1–Mn2 pairs at 2.59 Å, all of the Mn2–Mn3 pairs at 2.81 Å and none of the Mn2–Mn2 pairs at 2.83 Å", "energy_meV_per_magnetic_atom": -17.7}, {"order": "spins opposed in all of the Mn1–Mn1 pairs at 2.55 Å, all of the Mn3–Mn3 pairs at 2.59 Å, half of the Mn1–Mn2 pairs at 2.59 Å, half of the Mn2–Mn3 pairs at 2.81 Å and half of the Mn2–Mn2 pairs at 2.83 Å", "energy_meV_per_magnetic_atom": -11.4}, {"order": "spins opposed in none of the Mn1–Mn1 pairs at 2.55 Å, none of the Mn3–Mn3 pairs at 2.59 Å, all of the Mn1–Mn2 pairs at 2.59 Å, none of the Mn2–Mn3 pairs at 2.81 Å and none of the Mn2–Mn2 pairs at 2.83 Å", "energy_meV_per_magnetic_atom": 0}, {"order": "the ground state's order (spins opposed in all of the Mn1–Mn1 pairs at 2.55 Å, none of the Mn3–Mn3 pairs at 2.59 Å, half of the Mn1–Mn2 pairs at 2.59 Å, all of the Mn2–Mn3 pairs at 2.81 Å and all of the Mn2–Mn2 pairs at 2.83 Å)", "energy_meV_per_magnetic_atom": 4.1}]}, "structure": {"cell": {"a": 9.111, "c": 5.092}, "sites": [["Th", "2a", 0, 0, 0], ["Mn", "8h", 0.2464, 0.7464, 0.25], ["Mn", "8i", 0.2298, 0, 0.529], ["Mn", "8i", 0.3528, 0, 0.0407]], "relaxed_in": "r²SCAN", "starting_structure": "a calculated one from the Materials Project"}, "ground_state": {"method": "r²SCAN", "program": "dft", "energy_above_hull_meV_per_atom": 19}, "notes_on_the_results": {"notes": ["By their coarse meshes of k-points, the list's energies can be several meV off.", "The crystal's relaxation began in space group I4/mmm with 13 atoms in the primitive cell, and didn't keep that symmetry.", "The magnetic order is undecided, since the lowest states are too close to rank with confidence. One of them has a net moment of 1.2 μB per formula unit, and the values are for another. Spins are opposed in all of the Mn1–Mn2 pairs at 2.52 Å and in all of the Mn1–Mn1 pairs at 2.55 Å.", "This is the lowest state found from 58 collinear starts. The list's distances and energies, per Mn, are from rougher runs with fewer k-points, on the structure relaxed from parallel spins. With the two compared states relaxed and with the full k-points, this state lies 53 meV per Mn below the state that parallel spins led to. The order that is lowest in the list ends 1.6 meV per Mn above this one. Some spins of a parallel start turned over by themselves, so there is no relaxed parallel state to compare with. The list leaves out further states, from −8.9 up.", "By our own fit to the orders' energies, the couplings compete. So a non-collinear order, which this search leaves out, may be lower.", "This order ends lower than in the list, after a relaxation that strains the crystal by up to 1.4% and shifts atoms by up to 0.21 Å."]}}